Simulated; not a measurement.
{"kind": "the pinning of a ferroelectric domain wall by a point defect", "material": "AlN", "phase": "wurtzite (P6₃mc), whose non-polar parent has flat hexagonal layers. That phase is assumed, and needn't be the stable one, nor switch in practice", "condition": "on its own relaxed lattice", "wall": "180° wall on (21-30), an IDB* with a kink every 2½ cells, whose step moves those kinks", "defect": "Sc in place of Al paired with Sc in place of Al, neutral", "site": "at (0.333, 0.667, 0) and (−0.667, 0.667, 0) of the non-polar parent's cell", "method": "Plane-wave PAW DFT at 0 K, with no applied field and no zero-point energy, in our DFT code, whose builds are named with the runs below. The main method is r²SCAN+rVV10, on whose forces the structures were relaxed. The periodic cell has 216 sites and two walls, and is 27 Å long. Its vectors are held at the clean cell's, midway through a step. The defect repeats every 8.2 Å along the wall, one to 82 Å², and every energy is for that area. One wall was put at 8 places, 1.0 Å apart. At each, the defect began on its own site, wherever the switching had carried that, and its diffusion wasn't searched. Deep in a domain the defect lies 8.5 Å or more from either wall. Each time DFT relaxed it, the learned potential PET-MAD then relaxed 11 shaken copies, and DFT tried the lowest other forms that it found, and those from the wall's other places, if any. A wall's stated distance leaves out any slide or lean of under a fifth of a step. At its lowest place, the host's moves and any empty site count from a clean cell whose wall lies only about there, which can shift them by 0.1 Å or more. A climbing elastic band joins each place to the next. It began on the clean wall's path, and on another too where PET-MAD found a lower one from other orders of the moving rows. The values in r²SCAN, PBEsol, LDA and HSE06 are single points on the main method's structures, stretched to each one's own lattice, which tend to agree better than separate relaxations would. Our DFT code's energies are on a shifted 2×2×1 k-mesh, at a cutoff of 540 eV (510 in HSE06). Its search for lower electronic states was on for each of those points, which were closed shells, without spin.", "numerical_checks": "For 55 cases in AlN, GaN and ZnO, a cell of 1.5 or 2 times the area, with longer columns, changed 54 bindings by 0.012 eV on average (7% of their mean size, and 0.15 eV at most, though some under 0.04 eV rose by half or more), and one by 0.22 eV, or 46% (GaN's N vacancy with a charge of +3, which took another form in the wider cell). But the barrier through the defect, less the clean wall's, fell in 46 of the 47 that have one, on average by about 100% of its mean size, and in nine enough to change its sign. For three defects in PbTiO₃, at 2.25 times the area, those two changes were 27% and 87%. For six at HfO₂'s Pbca wall, at twice the area, they were 7% and 104%, and for a charged vacancy the second changed sign. At another of HfO₂'s (010) walls three bindings fell by 8 to 38%, most for a charged vacancy that had held the wall partway through a step. So barriers, and such bindings, hold only for the cell that is named. Other walls of fluorites, and the niobates, hadn't been compared so. In 16 cases VASP's bindings on the same structures differed by 4% on average. Three times as many shaken copies changed none of 15 defects in AlN, HfO₂ and PbTiO₃ by over 1 meV, but shakes can miss a lower form altogether. Only fluorites can have had such starts, and the method says if they did. ", "series": ["The 180° wall on (21-30), an IDB* with a kink every 2½ cells, whose step moves those kinks, in AlN, on its own relaxed lattice, with a defect at (0.333, 0.667, 0) and (−0.667, 0.667, 0) of the non-polar parent's cell, in a supercell of 216 sites, changing the defect"], "lab_check": "No measured barrier or binding energy was found, nor any directly measured wall energy, so those are unchecked. The main method met five of six marks on walls' structure and gap, which were set beforehand. At GaN's (10-10) wall one domain's Ga layers lie 7.5 pm along c from the other's N layers, against a measured 8 ± 1 (7% less), and the wall expands by 4.7 pm, against 0 ± 4, which is the miss (1.7% of the planes' spacing; Labat et al., doi:10.1021/acsnano.5b03857). That plane is lower than (11-20), as is seen. The gap there is unchanged within 0.4%, where luminescence suggests a fall of 0.55% (arXiv:1607.04036). That met its mark only barely, so small changes of a gap shouldn't be trusted. In GaN with 31% Sc, the steps between facing columns are 2% larger for the metals, and 15% smaller for N, than those imaged in a film that its authors modelled at that share (arXiv:2312.08645).", "frame": "The wall lies in the xy plane, with the domain A above it and B below, and a step moves it upwards, so that B grows. From the non-polar parent, A's cations are shifted against its anions towards +x, and B's towards −x, and at a 90° wall both towards +z as well. A row is a line of atoms along x.", "meanings": "The binding energy is how far the lowest of the wall's places lies below the defect deep in the domain that it prefers. It's about zero or negative for a defect that repels the wall. The highest climb is the largest rise from any place to a later one as the wall passes, where steps beyond those calculated are taken to have the clean barrier.", "binding_energy_eV": {"r²SCAN+rVV10": 0.07, "r²SCAN": 0.063, "PBEsol": 0.099, "LDA": 0.106, "HSE06": 0.075}, "energy_deep_in_B_less_that_deep_in_A_eV": {"r²SCAN+rVV10": 0.0, "r²SCAN": 0.0, "PBEsol": 0.001, "LDA": 0.001, "HSE06": 0.0}, "clean_wall's_barrier_eV": {"r²SCAN+rVV10": 1.025, "r²SCAN": 1.027, "PBEsol": 0.94, "LDA": 0.976, "HSE06": 1.011}, "highest_climb_to_pass_the_defect_upwards_and_downwards_eV": {"r²SCAN+rVV10": [1.171, 1.129], "r²SCAN": [1.166, 1.127], "PBEsol": [1.098, 1.052], "LDA": [1.146, 1.095], "HSE06": [1.155, 1.115]}, "agreement": "The methods agree on the sign of the defect's binding energy to the wall, and span 41% of the largest value. The methods agree on the sign of the highest climb to pass the defect, in the harder direction, less the clean wall's barrier, and span 18% of the largest value.", "as_the_wall_passes": {"states": ["defect deep in A", "wall 3.4 Å below the pair's middle", "top of band 1", "wall 2.4 Å below the pair's middle", "top of band 2", "wall 1.4 Å below the pair's middle", "top of band 3", "wall 0.3 Å below the pair's middle", "top of band 4", "wall 0.7 Å above the pair's middle", "top of band 5", "wall 1.7 Å above the pair's middle", "top of band 6", "wall 2.7 Å above the pair's middle", "top of band 7", "wall 3.7 Å above the pair's middle", "defect deep in B"], "energies_eV": {"r²SCAN+rVV10": [0.0, 0.019, 1.059, -0.07, 0.982, 0.02, 0.844, -0.066, 1.017, 0.026, 0.882, 0.011, 1.071, 0.031, 1.101, 0.033, 0.0], "r²SCAN": [0.0, 0.018, 1.063, -0.063, 0.99, 0.027, 0.865, -0.053, 1.026, 0.033, 0.898, 0.018, 1.075, 0.03, 1.103, 0.032, 0.0], "PBEsol": [0.0, 0.014, 0.953, -0.08, 0.879, -0.016, 0.732, -0.099, 0.898, -0.012, 0.776, -0.023, 0.951, 0.019, 0.999, 0.024, 0.001], "LDA": [0.0, 0.015, 0.989, -0.085, 0.914, -0.017, 0.751, -0.106, 0.933, -0.012, 0.8, -0.024, 0.991, 0.021, 1.04, 0.026, 0.001], "HSE06": [0.0, 0.015, 1.04, -0.072, 0.959, 0.008, 0.828, -0.075, 0.989, 0.014, 0.867, 0.0, 1.038, 0.025, 1.08, 0.027, 0.0]}}, "in_r²SCAN+rVV10": {"clean_wall_energy_mJ_per_m2": 292, "single_domain": {"lattice_Å": {"a": 3.104, "c": 4.973}, "change_of_polarisation_as_the_wall_passes_by_Berry_phases_µC_per_cm2": 269.7}, "deep_in_A": {"Sc in place of Al": {"distances_to_the_nearest_counter_ions_Å": [2.02, 2.02, 2.04, 2.08, 2.98], "Bader_charge": 1.87}, "the second Sc in place of Al": {"distances_to_the_nearest_counter_ions_Å": [2.01, 2.03, 2.04, 2.08, 2.98], "Bader_charge": 1.87}, "from_the_first_part_to_the_second_Å": [0.0, -2.36, -2.12], "furthest_move_of_a_host_atom": "N, by 0.22 Å"}, "deep_in_B": {"Sc in place of Al": {"distances_to_the_nearest_counter_ions_Å": [2.02, 2.02, 2.04, 2.08, 2.98], "Bader_charge": 1.87}, "the second Sc in place of Al": {"distances_to_the_nearest_counter_ions_Å": [2.01, 2.03, 2.04, 2.08, 2.98], "Bader_charge": 1.87}, "from_the_first_part_to_the_second_Å": [0.0, -2.36, -2.12], "furthest_move_of_a_host_atom": "N, by 0.22 Å"}, "at_the_lowest_of_the_wall's_places": {"Sc in place of Al": {"distances_to_the_nearest_counter_ions_Å": [2.01, 2.02, 2.04, 2.07, 3.01], "Bader_charge": 1.87}, "the second Sc in place of Al": {"distances_to_the_nearest_counter_ions_Å": [2.0, 2.02, 2.03, 2.13, 2.82], "Bader_charge": 1.87}, "from_the_first_part_to_the_second_Å": [-0.13, -2.36, -2.11], "furthest_move_of_a_host_atom": "N, by 0.23 Å"}}, "from_the_last_filled_level_to_the_first_empty_one_on_the_k-mesh_deep_in_A_deep_in_B_and_at_the_lowest_place_eV": {"r²SCAN+rVV10": [4.88, 4.88, 4.79], "HSE06": [5.78, 5.78, 5.72], "with_the_walls_and_no_defect": {"r²SCAN+rVV10": 5.59, "HSE06": 6.35}}, "structure_in_r²SCAN+rVV10": {"about": "The atoms within 3.9 Å of the first-named part of the defect at the lowest of the wall's places, in Å from it.", "atoms": ["Sc 0.000 0.000 0.000", "N -0.594 1.888 0.374", "N -0.649 -0.443 -1.858", "N -0.603 -1.284 1.470", "N 2.073 -0.006 -0.041", "N -3.005 -0.001 -0.009", "Al -2.470 1.789 0.335", "Al -2.478 -1.202 1.373", "Al -2.496 -0.537 -1.759", "Al 0.045 2.945 -1.024", "Al 2.558 -1.184 1.339", "Al 2.562 1.770 0.316", "Al 0.041 2.359 2.058", "Al 0.038 -0.614 3.085", "Sc -0.130 -2.359 -2.109", "Al 0.040 -2.986 1.075", "Al 2.578 -0.596 -1.764", "Al 0.047 0.666 -3.131", "N -0.545 1.155 3.387", "N 1.942 2.338 2.012", "N 1.940 -0.596 3.030", "N 1.945 -2.940 0.995", "N 1.943 2.937 -1.044", "N -0.515 2.396 -2.742", "N -0.597 -3.588 -0.563", "N 1.965 0.596 -3.086", "N 2.003 -2.344 -2.088"]}, "run_times": ["r²SCAN+rVV10 relaxation of the unit cell in our DFT code, with starts or steps proposed by the learned potential PET-MAD, and its Berry phases (4 atoms): 26 s on 8 vCPUs (AMD EPYC).", "r²SCAN+rVV10 relaxations and elastic bands of a clean wall in our DFT code, with starts or steps proposed by the learned potential PET-MAD (108 atoms): 710 s on 8 vCPUs (AMD EPYC).", "r²SCAN+rVV10 single points in our DFT code, with a search for lower electronic states, 2 runs (108 to 216 atoms): 142 to 404 s each on 8 vCPUs (AMD EPYC).", "r²SCAN+rVV10 relaxations and elastic bands of the clean wall in the defect's cell, in our DFT code, with starts or steps proposed by the learned potential PET-MAD (216 atoms): 2,170 s on 16 vCPUs (AMD EPYC).", "r²SCAN+rVV10 relaxations of the defect with the wall at one place, in our DFT code, with starts or steps proposed by the learned potential PET-MAD, 10 runs (216 atoms): 119 to 268 s each on 16 vCPUs (AMD EPYC).", "r²SCAN+rVV10 relaxations in our DFT code, where the defect's forms at the wall's places differed, from each other's (216 atoms): 69 s on 16 vCPUs (AMD EPYC).", "r²SCAN+rVV10 elastic bands of one step of the wall, in our DFT code, with starts or steps proposed by the learned potential PET-MAD, 7 runs (216 atoms): 640 to 1,303 s each on 16 vCPUs (AMD EPYC).", "r²SCAN relaxation of the unit cell in our DFT code, with starts or steps proposed by the learned potential PET-MAD, and its Berry phases (4 atoms): 22 s on 8 vCPUs (AMD EPYC).", "r²SCAN single points in our DFT code, with a search for lower electronic states (216 atoms): 356 s on 8 vCPUs (AMD EPYC).", "PBEsol relaxation of the unit cell in our DFT code, with starts or steps proposed by the learned potential PET-MAD, and its Berry phases (4 atoms): 20 s on 8 vCPUs (AMD EPYC).", "PBEsol single points in our DFT code, with a search for lower electronic states (216 atoms): 223 s on 8 vCPUs (AMD EPYC).", "LDA relaxation of the unit cell in our DFT code, with starts or steps proposed by the learned potential PET-MAD, and its Berry phases (4 atoms): 17 s on 8 vCPUs (AMD EPYC).", "LDA single points in our DFT code, with a search for lower electronic states (216 atoms): 212 s on 8 vCPUs (AMD EPYC).", "HSE06 relaxation of the unit cell in our DFT code, with starts or steps proposed by the learned potential PET-MAD (4 atoms): 19 s on 8 vCPUs (AMD EPYC).", "HSE06 single points in our DFT code, with a search for lower electronic states, 2 runs (216 atoms): 95 to 173 s each on one H200.", "r²SCAN+rVV10 single points in our DFT code, with a search for lower electronic states (216 atoms): 1,578 s on 16 vCPUs (AMD EPYC).", "r²SCAN single points in our DFT code, with a search for lower electronic states (216 atoms): 1,478 s on 16 vCPUs (AMD EPYC).", "PBEsol single points in our DFT code, with a search for lower electronic states (216 atoms): 434 s on 16 vCPUs (AMD EPYC).", "LDA single points in our DFT code, with a search for lower electronic states (216 atoms): 373 s on 16 vCPUs (AMD EPYC)."]}